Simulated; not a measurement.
{"formula": "Bi2MgTiO6", "space_group": "P1", "property": "lattice thermal conductivity", "of": {"temperature_K": 600}, "method": {"name": "the phonons' Boltzmann equation with three-phonon, four-phonon and isotope scattering, and wave-like tunnelling between branches, on forces from r²SCAN", "program": "The DFT code, phono3py 4.13 and FourPhonon 1.3, with our own scripts for the force constants", "known_error": "In our tests near 300 K, some in PBEsol, crystals that were too anharmonic for this method or had imaginary modes came out at 0.3 to 4 times the measured value."}, "notes": ["The crystal is taken as perfectly ordered, and any mixing of its elements on one kind of site, as in a solid solution, would usually lower the conductivity, and greatly if their masses differ widely.", "An element's sites are numbered in the order in which the structure lists them.", "Wavevectors q are in the reciprocal axes of the conventional cell.", "The vibrations are calculated without spin–orbit coupling, which can shift them with such heavy atoms.", "The remaining notes are on the crystal's structure and ground state.", "With spin–orbit coupling a gap in r²SCAN is usually too narrow, so it needn't be nearer the real one than the gap without."], "caution": "Some of these results are doubtful; see the notes after them.", "values": {"conductivity_W_per_m_K": null}, "structure": {"cell": {"a": 5.42, "b": 5.426, "c": 5.935, "alpha": 62.75, "beta": 64.53, "gamma": 88.65}, "sites": [["Bi", "1a", 0, 0, 0], ["Bi", "1a", 0.4697, 0.5579, -0.0047], ["Mg", "1a", 0.3232, 0.8434, 0.4232], ["Ti", "1a", 0.8179, 0.3208, 0.409], ["O", "1a", 0.1292, 0.644, 0.3057], ["O", "1a", 0.144, 0.1694, 0.2811], ["O", "1a", 0.1557, 0.6868, 0.8373], ["O", "1a", 0.6428, 0.646, 0.3012], ["O", "1a", 0.6451, 0.1497, 0.2929], ["O", "1a", 0.6525, 0.1139, 0.7907]], "relaxed_in": "r²SCAN", "starting_structure": "a calculated one from the Alexandria database"}, "ground_state": {"method": "r²SCAN", "program": "dft", "energy_above_hull_meV_per_atom": 25, "magnetic_order": "none"}, "notes_on_the_results": {"notes": ["The conductivity isn't settled, since at 600 K the calculated widths of its phonons are on average 21.1% of their frequencies, counting none as over 100%, and we trust this perturbation theory only up to 8%. Without four-phonon scattering, whose calculated rates are unsure once they are so high, the mean width would be 12.3%. The fitted force constants give no imaginary phonon.", "The solution itself came to 1.12 W/(m K), as a mean over directions. That and the figures below may be far off, and count as no values. In our tests, crystals that were too anharmonic mostly came out at 0.4 to 0.9 times their measured conductivities, but CuI at 4 times. The force constants were fitted to the forces in 296 randomly displaced supercells, with Born charges found by perturbation theory with r²SCAN.", "By direction, the solution came to 1.22 W/(m K) along a, 1.21 along b and 1.05 along c, and its principal values are 0.91, 1.14 and 1.31. The lowest lies 14° from the normal to a and b.", "The heat capacity is 2.83 MJ/(m³ K). In displacements as large as classical thermal motion's, the cubic forces are 21% of the harmonic ones. The strongest bonds set that figure, which says little of a loosely held atom. Over all the modes, most of which carry little heat, the phonons' widths are on average 21.1% of their frequencies, and would be 12.3% without four-phonon scattering. Four-phonon collisions make 33% of the scattering of those that carry the heat.", "Half of the heat is carried by phonons below 176 cm⁻¹, and nine tenths below 654, in a spectrum that reaches 795. Half is carried by free paths of over 0.32 nm, in modes that hold 8.4% of the heat capacity. Half is carried by phonons that are faster than 2.0 km/s, and half by those that live longer than 0.14 ps. These medians follow whichever modes still carry the heat, so more scattering can raise them.", "By frequency, in steps of 100 cm⁻¹ from zero, the shares of the heat are 41, 12, 10, 9, 7, 7 and 9%, with 5% above 700. By branch, counted from the lowest at each wavevector, the first 6 carry 11, 14, 11, 3, 2 and 2%, and the other 24 together 57%.", "These are the 8 modes with the largest shares of the heat on this mesh of 1,089 wavevectors, each with its number of equivalent wavevectors, its frequency, speed and lifetime, and their joint share: branch 3 at q = (1/11, 0, 0), ×2, 30 cm⁻¹, 4.5 km/s, 3.6 ps, 2.3%; branch 1 at q = (0, 1/11, 1/11), ×2, 16 cm⁻¹, 2.6 km/s, 9.5 ps, 2.0%; branch 2 at q = (0, 1/11, 1/11), ×2, 16 cm⁻¹, 2.4 km/s, 10 ps, 1.8%; branch 3 at q = (1/11, 1/11, 1/11), ×2, 35 cm⁻¹, 4.2 km/s, 2.0 ps, 1.1%; branch 3 at q = (0, 0, 1/9), ×2, 29 cm⁻¹, 3.6 km/s, 2.4 ps, 1.0%; branch 1 at q = (1/11, 0, 1/9), ×2, 15 cm⁻¹, 2.2 km/s, 5.6 ps, 0.9%; branch 3 at q = (0, 1/11, −2/99), ×2, 32 cm⁻¹, 4.3 km/s, 1.4 ps, 0.9%; branch 2 at q = (1/11, 0, 1/9), ×2, 20 cm⁻¹, 2.6 km/s, 3.9 ps, 0.9%. The modes nearest Γ also stand for the longer waves that the mesh misses, so their shares, and those of the lowest frequencies, depend on the mesh. The four-phonon rates are sampled at random, so the lifetime and share of a mode that is scattered mostly that way can be far off.", "It would be 22% higher without four-phonon scattering, the same with one isotope of each element, and the same by relaxation times, which treat every collision as resisting the flow. Tunnelling between modes gives 72% of it, or 0.80 W/(m K), which is left out of the shares of the heat above. Our own correction for the longest sound waves, which phono3py's mesh samples poorly, gives 2% of the conductivity. In grains of 100 nm, whose walls scatter every phonon, it is 1.11 W/(m K), or 99% as much. That includes 0.81 W/(m K) of tunnelling, which was calculated again with the walls' scattering added to the modes' widths. Of the heat in those grains, tunnelling aside, half is carried below 186 cm⁻¹ and nine tenths below 663, and the lowest three branches carry 33%. With tunnelling, the conductivity within such a grain is 1.20 W/(m K) along a, 1.20 along b and 1.04 along c. Tunnelling isn't calculated again for the mean values without four-phonon scattering and with one isotope of each element, but is held at 0.80 W/(m K).", "By the fitted force constants, the lowest optical mode at Γ is 57 cm⁻¹, moving the atoms mostly along c, with 79% of its kinetic energy on Bi (41% on Bi1 and 38% on Bi2) and 21% on O; and the lowest mode of the waves that double the cell, at q = (0, 0, 1/2), is 32 cm⁻¹, moving the atoms mostly along a, with 86% of its kinetic energy on Bi (64% on Bi1 and 22% on Bi2). Under 40 cm⁻¹ the fit can be off by tens of cm⁻¹, and can hide a weak instability. A mode can be low because its atoms are heavy, so these shares needn't show which atom is held most loosely.", "At 600 K its phonons are strongly damped. Heat then also shifts their frequencies, which is left out, and can change the value by a third or more.", "A separate calculation of its harmonic spectrum, by frozen waves, found no imaginary mode at its own wavevectors.", "The remaining notes are on the crystal's structure and ground state.", "Another structure of this formula, one from the Materials Project in space group R3, lies 11 meV per atom below the crystal.", "Without spin–orbit coupling, a wide gap in r²SCAN of an oxide of Bi is typically within about 10% of the measured edge of absorption."]}, "run_times": {"this_property": ["Drawing of randomly displaced supercells: 3 s on 4 vCPUs (AMD EPYC).", "r²SCAN single point, 274 runs: from 6 s (30 atoms, 4 k-points) to 65 s (40 atoms, 12 k-points) on 4 vCPUs, summing to 94 min.", "r²SCAN single point, 26 runs (50 atoms): from 6 s (2×2×2 k-mesh) to 16 s (12 k-points) on 16 vCPUs, summing to 4.2 min.", "r²SCAN DFPT permittivity and Born charges with their ground state (10 atoms, 72 k-points, further k-points of its own for the field's response): 20 s on 16 vCPUs (AMD EPYC).", "phono3py and FourPhonon, phonon Boltzmann transport with three-phonon scattering and randomly sampled four-phonon processes, after a fit of force constants to given forces (10 atoms, 1,089 three-phonon q-points): 20 min on 16 vCPUs (AMD EPYC).", "Together these used 13 vCPU-hours."]}}